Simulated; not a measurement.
{"formula": "LaRhP2", "space_group": "R-3m", "property": "plasma frequency and Fermi velocity", "method": {"name": "r²SCAN", "program": "The DFT code and BoltzTraP2 26.3.1", "known_error": "In our tests on 28 metals, its plasma frequencies missed the measured ones by 13% in the median and were mostly too high, most of all in the magnets Fe and FeSn, at 1.7 and 2.6 times the measured."}, "caution": "Some of these results are doubtful; see the notes after them.", "structure": {"cell": {"a": 3.928, "c": 16.813}, "sites": [["La", "3a", 0, 0, 0], ["Rh", "3b", 0, 0, 0.5], ["P", "6c", 0, 0, 0.2243]], "relaxed_in": "r²SCAN", "starting_structure": "a calculated one from the Alexandria database"}, "values": {"plasma_frequency_eV": null, "rms_fermi_velocity_1e5_m_per_s": null, "resistivity_times_mean_free_path_1e-16_ohm_m2": null}, "ground_state": {"method": "r²SCAN", "program": "dft", "energy_above_hull_meV_per_atom": 90, "magnetic_order": "none"}, "notes_on_the_results": {"notes": ["BoltzTraP2 interpolated the bands from 2128 irreducible k-points. The sums over the Fermi surface are at 300 K, without spin–orbit coupling. The plasma frequency is Drude's, unscreened. All electrons are taken to have one mean free path λ, which isn't calculated. Correlations that make electrons heavier are left out. The figures below failed a check, so they are only a guide, and aren't given as values.", "The plasma frequency is 0.48 eV in the ab plane and 0.26 along c, with a root mean square of 0.42. The root-mean-square velocity is 3.40 × 10⁵ m/s. On their own k-mesh, these sums have 0.011 states per eV and atom at the Fermi level.", "The resistivity times λ is 880 × 10⁻¹⁶ Ω m² in the ab plane and 2100 along c, with a harmonic mean of 1100. A product of over 999 isn't given as a value, since it is only rough, and the k-mesh's noise can make it far too low.", "With under 0.02 states per eV and atom at the Fermi level the sums are unsure, since the k-meshes may miss or misjudge such small pockets of carriers. The valence and conduction bands overlap by next to nothing, if at all, so the number of carriers depends strongly on the temperature.", "The remaining notes are on the crystal's structure and ground state.", "The ground state's bands, in r²SCAN, touch or overlap only slightly, and that functional can close a real gap."]}, "run_times": {"this_property": ["r²SCAN single point with band energies, 5 runs (4 atoms, 700 k-points): from 7 s (bands at 132 k-points) to 12 s (bands at 320 k-points) on 4 vCPUs (AMD EPYC), summing to 49 s.", "r²SCAN single point with band energies, 2 runs (4 atoms, 700 k-points): 7 s (bands at 826 k-points) and 7 s (bands at 2,128 k-points) on 16 vCPUs (AMD EPYC).", "BoltzTraP2, band interpolation and Boltzmann transport, 4 runs (4 atoms, 3 bands): from 3 s (132 irreducible k-points) to 26 s (2,128 irreducible k-points) on 4 vCPUs (Intel Xeon), summing to 39 s.", "Together these used 9.6 vCPU-minutes."]}}